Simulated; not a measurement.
{"formula": "Na2C3O2", "space_group": "C2/c", "property": "refractive index and optical absorption", "method": {"name": "r²SCAN by independent particles, moved to HSE06's gap, without excitons, local fields, phonons or spin–orbit coupling", "program": "dft", "known_error": "In our tests on 54 crystals with direct gaps over 1.2 eV, it missed the refractive index measured below the gap by 3% on average, while Abbe numbers were about a quarter too high, and absorption near the edge was often only half the measured."}, "notes": ["Local fields, which are strong in a molecule or a molecular ion, would lower the index most along its bonds, and can halve the birefringence, though they hardly changed a carbonate's.", "Coordinates of k are in the reciprocal axes of the conventional cell.", "The remaining notes are on the crystal's structure and ground state.", "The gap in r²SCAN is typically 20 to 30% too narrow, by our tests."], "values": {"refractive_index_at_long_wavelengths": 1.67, "electronic_permittivity": 2.78, "refractive_index_at_589_nm": 1.7, "refractive_index_at_589_nm_by_polarisation": {"at 4° from c": 1.5, "nearly perpendicular to the bc plane": 1.66, "along b": 1.91}, "birefringence_at_long_wavelengths": 0.381, "birefringence_at_589_nm": 0.418, "abbe_number": 29, "onset_of_direct_absorption_at_1_per_μm_eV": 5.2, "onset_above_band_gap_eV": 0.11, "onset_of_direct_absorption_at_10_per_μm_eV": 5.62, "direct_absorption_at_589_nm_per_μm": 0, "efficiency_of_an_ideal_solar_cell_0.5_μm_thick_by_direct_absorption_percent": 0.0}, "structure": {"cell": {"a": 9.314, "b": 7.281, "c": 6.322, "beta": 119.44}, "sites": [["Na", "8f", 0.1858, 0.1211, 0.2333], ["C", "4e", 0, 0.495, 0.25], ["C", "4e", 0, 0.6949, 0.25], ["C", "4e", 0, 0.8647, 0.25], ["O", "8f", 0.1376, 0.4147, 0.3331]], "relaxed_in": "r²SCAN", "starting_structure": "a measured one from the Crystallography Open Database"}, "ground_state": {"method": "r²SCAN", "program": "dft", "energy_above_hull_meV_per_atom": 327, "magnetic_order": "none"}, "notes_on_the_results": {"notes": ["Every transition is moved up by 1.05 eV, which makes the least direct gap 5.11 eV, as in HSE06. That is also its band gap, to within 0.02 eV.", "The transition across r²SCAN's least direct gap, at a point near k = (0.75, 0, −0.03), is weak: its Kane energy 2|p|²/m is 0.04 eV, as a mean over polarisations. The first transition at that point whose mean Kane energy is 1 eV or more lies 0.91 eV higher.", "Some polarisation reaches 1 per μm at 5.12 eV, and at 5.38 eV all of them do, a spread of 0.26 eV. The first polarisation lies at 15° from a and the last at 48° from a, 63° apart.", "Up to 12 eV, the mean ε₂, smoothed, has peaks of 4.3 at 6.0 eV, 3.4 at 7.4 eV, 2.5 at 9.4 eV and 1.9 at 11.2 eV.", "The onsets share the error of HSE06's gap. In our tests on crystals other than halides to which it gave 4 to 6 eV, HSE06 missed 14 measured band gaps by 0.4 eV on average, nearly always too narrow, and 28 edges of absorption by as much, either way."]}, "run_times": {"this_property": ["HSE06 single point with band energies (14 atoms, 36 k-points, bands at 6 k-points): 16 s on 16 vCPUs (AMD EPYC).", "r²SCAN single point with independent-particle optics, 2 runs (14 atoms, 105 k-points): 12 s (1 k-point for the optics, 25 empty bands) and 3.3 min (42 empty bands) on 4 vCPUs (AMD EPYC).", "Together these used 18 vCPU-minutes."]}}